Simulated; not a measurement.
{"series": "Light impurities in ZrSi₂, between the sites", "what_changes": "the guest", "about": "These values are gathered from the members' own records, and the series may have further members that aren't given here. A pair of members is compared in the methods that have both. The methods disagree on it if two put it in opposite orders, each by more than any stated margin, and it's otherwise too close to tell if one is within that margin. Signs are counted likewise. A percentage is null where the mean size is within the margin. Agreement between methods doesn't show that they're right.", "quantities": [{"quantity": "the static solution energy from the guest's element, in eV", "methods_and_checks": ["Calculated in VASP, in an ideal crystal, at r²SCAN's structures, which began from learned potentials' searches. The other methods are single points. We found no sound measurement for this sort of guest and host, so these values are unchecked."], "members": [{"member": "H", "note": "The guest's element is taken as H₂ gas.", "r²SCAN": 0.98, "r²SCAN+rVV10": 0.95, "PBEsol": 0.86, "RPBE": 1.1}, {"member": "He", "note": "The guest's element is taken as He gas.", "r²SCAN": 3.12, "r²SCAN+rVV10": 3.11, "PBEsol": 2.99, "RPBE": 3.14}, {"member": "B", "note": "The guest's element is taken as α-rhombohedral B. In its lowest form the guest has taken a host atom's site, and pushed that atom out.", "r²SCAN": 2.45, "r²SCAN+rVV10": 2.43, "PBEsol": 2.37, "RPBE": 2.36}, {"member": "C", "note": "The guest's element is taken as diamond, which is not its standard state.", "r²SCAN": 2.67, "r²SCAN+rVV10": 2.72, "PBEsol": 2.8, "RPBE": 2.56}, {"member": "N", "note": "The guest's element is taken as N₂ gas.", "r²SCAN": 1.2, "r²SCAN+rVV10": 1.11, "PBEsol": 1.16, "RPBE": 1.57}, {"member": "O", "note": "The guest's element is taken as O₂ gas.", "r²SCAN": -1.46, "r²SCAN+rVV10": -1.52, "PBEsol": -1.14, "RPBE": -0.88}, {"member": "F", "note": "The guest's element is taken as F₂ gas.", "r²SCAN": -0.93, "r²SCAN+rVV10": -0.97, "PBEsol": -0.45, "RPBE": -0.3}, {"member": "P", "note": "The guest's element is taken as P₂ gas, which is not its standard state. In its lowest form the guest has taken a host atom's site, and pushed that atom out. In the lowest interstitial at least one of the host's atoms has left its own site, which may take a high barrier. The values assume that such an atom stays near, though it may go off altogether and leave the guest with a vacancy. By the quicker settings, the guest in the undisturbed crystal lies about 1.2 eV higher, and would have a higher solution energy, a stronger binding to vacancies and perhaps a lower barrier, by up to that much. Its own record lists a doubt.", "r²SCAN": 2.01, "r²SCAN+rVV10": 1.85, "PBEsol": 1.74, "RPBE": 2.23}, {"member": "S", "note": "The guest's element is taken as S₂ gas, which is not its standard state. In its lowest form the guest has taken a host atom's site, and pushed that atom out.", "r²SCAN": 2.56, "r²SCAN+rVV10": 2.41, "PBEsol": 2.29, "RPBE": 2.77}, {"member": "Cl", "note": "The guest's element is taken as Cl₂ gas.", "r²SCAN": 3.82, "r²SCAN+rVV10": 3.71, "PBEsol": 3.86, "RPBE": 4.09}, {"member": "Ar", "note": "The guest's element is taken as Ar gas.", "r²SCAN": 8.16, "r²SCAN+rVV10": 8.08, "PBEsol": 8.12, "RPBE": 8.39}, {"member": "Br", "note": "The guest's element is taken as Br₂ gas, which is not its standard state. In its lowest form the guest has taken a host atom's site, and pushed that atom out. In the lowest interstitial at least one of the host's atoms has left its own site, which may take a high barrier. The values assume that such an atom stays near, though it may go off altogether and leave the guest with a vacancy. Its own record lists a doubt.", "r²SCAN": 4.88, "r²SCAN+rVV10": 4.75, "PBEsol": 4.8, "RPBE": 5.11}, {"member": "I", "note": "The guest's element is taken as I₂ gas, which is not its standard state. In its lowest form the guest has taken a host atom's site, and pushed that atom out. In the lowest interstitial at least one of the host's atoms has left its own site, which may take a high barrier. The values assume that such an atom stays near, though it may go off altogether and leave the guest with a vacancy. Its own record lists a doubt.", "r²SCAN": 6.13, "r²SCAN+rVV10": 5.94, "PBEsol": 5.8, "RPBE": 6.22}], "agreement": {"margin": 0.03, "all methods": {"on_each_member's_sign": {"agree": 13, "disagree": 0}, "on_each_pair's_order": {"agree": 76, "disagree": 2}}, "r²SCAN+rVV10 against r²SCAN": {"on_each_member's_sign": {"agree": 13, "disagree": 0}, "on_each_pair's_order": {"agree": 77, "disagree": 0, "too_close_to_tell": 1}, "mean_difference": -0.0785, "mean_absolute_difference_as_percent_of_the_mean_size": 2.8, "mean_absolute_difference_in_changes_between_members_as_percent_of_their_mean_size": 2.7}, "PBEsol against r²SCAN": {"on_each_member's_sign": {"agree": 13, "disagree": 0}, "on_each_pair's_order": {"agree": 77, "disagree": 1}, "mean_difference": -0.03, "mean_absolute_difference_as_percent_of_the_mean_size": 5.8, "mean_absolute_difference_in_changes_between_members_as_percent_of_their_mean_size": 8.5}, "RPBE against r²SCAN": {"on_each_member's_sign": {"agree": 13, "disagree": 0}, "on_each_pair's_order": {"agree": 77, "disagree": 1}, "mean_difference": 0.213, "mean_absolute_difference_as_percent_of_the_mean_size": 7.9, "mean_absolute_difference_in_changes_between_members_as_percent_of_their_mean_size": 8.4}}}, {"quantity": "the static migration barrier in the easiest direction, in eV", "methods_and_checks": [{"for": ["H"], "about": "Calculated in VASP, in an ideal crystal, at r²SCAN's structures, which began from learned potentials' searches. The other methods are single points. A check against measurements of hydrogen in compounds had too few cases for a verdict."}, {"for": ["He", "F", "P", "S", "Cl", "Ar", "Br", "I"], "about": "Calculated in VASP, in an ideal crystal, at r²SCAN's structures, which began from learned potentials' searches. The other methods are single points. We found no sound measurement for this sort of guest and host, so these values are unchecked."}, {"for": ["B", "C", "N", "O"], "about": "Calculated in VASP, in an ideal crystal, at r²SCAN's structures, which began from learned potentials' searches. The other methods are single points. A check against measurements of B, C, N or O in compounds had too few cases for a verdict."}], "members": [{"member": "H", "note": "With vacancies in equilibrium, r²SCAN has at most about 10^-1 of the guests as interstitials at 400 °C.", "r²SCAN": 0.34, "r²SCAN+rVV10": 0.34, "PBEsol": 0.28, "RPBE": 0.29}, {"member": "He", "note": "With vacancies in equilibrium, r²SCAN has at most about 10^-8 of the guests as interstitials at 400 °C.", "r²SCAN": 1.18, "r²SCAN+rVV10": 1.18, "PBEsol": 1.26, "RPBE": 1.23}, {"member": "B", "note": "In its lowest form the guest has taken a host atom's site, and pushed that atom out. With vacancies in equilibrium, r²SCAN has at most about 10^-16 of the guests as interstitials at 400 °C. Its own record lists a doubt.", "r²SCAN": 1.14, "r²SCAN+rVV10": 1.16, "PBEsol": 1.01, "RPBE": 0.95}, {"member": "C", "note": "With vacancies in equilibrium, r²SCAN has at most about 10^-6 of the guests as interstitials at 400 °C. Its own record lists a doubt.", "r²SCAN": 1.19, "r²SCAN+rVV10": 1.19, "PBEsol": 1.19, "RPBE": 1.13}, {"member": "N", "note": "With vacancies in equilibrium, r²SCAN has at most about 10^-1 of the guests as interstitials at 400 °C. Its own record lists a doubt.", "r²SCAN": 0.66, "r²SCAN+rVV10": 0.68, "PBEsol": 0.69, "RPBE": 0.66}, {"member": "O", "note": "With vacancies in equilibrium, r²SCAN has at most about 10^-2 of the guests as interstitials at 400 °C. Its own record lists a doubt.", "r²SCAN": 0.75, "r²SCAN+rVV10": 0.75, "PBEsol": 0.62, "RPBE": 0.66}, {"member": "F", "note": "With vacancies in equilibrium, r²SCAN has at most about 10^-8 of the guests as interstitials at 400 °C.", "r²SCAN": 0.63, "r²SCAN+rVV10": 0.63, "PBEsol": 0.41, "RPBE": 0.49}, {"member": "P", "note": "In its lowest form the guest has taken a host atom's site, and pushed that atom out. In the lowest interstitial at least one of the host's atoms has left its own site, which may take a high barrier. The values assume that such an atom stays near, though it may go off altogether and leave the guest with a vacancy. By the quicker settings, the guest in the undisturbed crystal lies about 1.2 eV higher, and would have a higher solution energy, a stronger binding to vacancies and perhaps a lower barrier, by up to that much. With vacancies in equilibrium, r²SCAN has at most about 10^-22 of the guests as interstitials at 400 °C. Its own record lists a doubt.", "r²SCAN": 1.07, "r²SCAN+rVV10": 1.09, "PBEsol": 1.01, "RPBE": 0.94}, {"member": "S", "note": "In its lowest form the guest has taken a host atom's site, and pushed that atom out. With vacancies in equilibrium, r²SCAN has at most about 10^-21 of the guests as interstitials at 400 °C. Its own record lists a doubt.", "r²SCAN": 1.11, "r²SCAN+rVV10": 1.13, "PBEsol": 1.08, "RPBE": 0.99}, {"member": "Cl", "note": "With vacancies in equilibrium, r²SCAN has at most about 10^-20 of the guests as interstitials at 400 °C. Its own record lists a doubt.", "r²SCAN": 1.14, "r²SCAN+rVV10": 1.17, "PBEsol": 1.19, "RPBE": 1.11}, {"member": "Ar", "note": "With vacancies in equilibrium, r²SCAN has at most about 10^-21 of the guests as interstitials at 400 °C. Its own record lists a doubt.", "r²SCAN": 0.8, "r²SCAN+rVV10": 0.82, "PBEsol": 0.78, "RPBE": 0.7}, {"member": "Br", "note": "In its lowest form the guest has taken a host atom's site, and pushed that atom out. In the lowest interstitial at least one of the host's atoms has left its own site, which may take a high barrier. The values assume that such an atom stays near, though it may go off altogether and leave the guest with a vacancy. With vacancies in equilibrium, r²SCAN has at most about 10^-23 of the guests as interstitials at 400 °C. Its own record lists a doubt.", "r²SCAN": 1.2, "r²SCAN+rVV10": 1.22, "PBEsol": 1.21, "RPBE": 1.13}, {"member": "I", "note": "In its lowest form the guest has taken a host atom's site, and pushed that atom out. In the lowest interstitial at least one of the host's atoms has left its own site, which may take a high barrier. The values assume that such an atom stays near, though it may go off altogether and leave the guest with a vacancy. With vacancies in equilibrium, r²SCAN has at most about 10^-23 of the guests as interstitials at 400 °C. Its own record lists a doubt.", "r²SCAN": 1.7, "r²SCAN+rVV10": 1.73, "PBEsol": 1.71, "RPBE": 1.58}], "agreement": {"margin": 0.03, "all methods": {"on_each_member's_sign": {"agree": 13, "disagree": 0}, "on_each_pair's_order": {"agree": 64, "disagree": 2, "too_close_to_tell": 12}}, "r²SCAN+rVV10 against r²SCAN": {"on_each_member's_sign": {"agree": 13, "disagree": 0}, "on_each_pair's_order": {"agree": 67, "disagree": 0, "too_close_to_tell": 11}, "mean_difference": 0.0138, "mean_absolute_difference_as_percent_of_the_mean_size": 1.4, "mean_absolute_difference_in_changes_between_members_as_percent_of_their_mean_size": 3.4}, "PBEsol against r²SCAN": {"on_each_member's_sign": {"agree": 13, "disagree": 0}, "on_each_pair's_order": {"agree": 67, "disagree": 1, "too_close_to_tell": 10}, "mean_difference": -0.0362, "mean_absolute_difference_as_percent_of_the_mean_size": 6.4, "mean_absolute_difference_in_changes_between_members_as_percent_of_their_mean_size": 24.5}, "RPBE against r²SCAN": {"on_each_member's_sign": {"agree": 13, "disagree": 0}, "on_each_pair's_order": {"agree": 67, "disagree": 0, "too_close_to_tell": 11}, "mean_difference": -0.0808, "mean_absolute_difference_as_percent_of_the_mean_size": 8.9, "mean_absolute_difference_in_changes_between_members_as_percent_of_their_mean_size": 19.1}}}, {"quantity": "log₁₀ of a lone interstitial's diffusivity in m²/s, in the fastest direction at 400 °C, by transition-state theory with the guest's own vibrations", "methods_and_checks": [{"for": ["H"], "about": "Calculated in VASP, in an ideal crystal, at r²SCAN's structures, which began from learned potentials' searches. The other methods are single points. A check against measurements of hydrogen in compounds had too few cases for a verdict."}, {"for": ["He", "F", "P", "S", "Cl", "Ar", "Br", "I"], "about": "Calculated in VASP, in an ideal crystal, at r²SCAN's structures, which began from learned potentials' searches. The other methods are single points. We found no sound measurement for this sort of guest and host, so these values are unchecked."}, {"for": ["B", "C", "N", "O"], "about": "Calculated in VASP, in an ideal crystal, at r²SCAN's structures, which began from learned potentials' searches. The other methods are single points. A check against measurements of B, C, N or O in compounds had too few cases for a verdict."}], "members": [{"member": "H", "note": "With vacancies in equilibrium, r²SCAN has at most about 10^-1 of the guests as interstitials at 400 °C.", "r²SCAN": -8.5, "r²SCAN+rVV10": -8.5, "PBEsol": -7.8, "RPBE": -8.1}, {"member": "He", "note": "With vacancies in equilibrium, r²SCAN has at most about 10^-8 of the guests as interstitials at 400 °C.", "r²SCAN": -14.9, "r²SCAN+rVV10": -14.9, "PBEsol": -15.6, "RPBE": -15.3}, {"member": "B", "note": "In its lowest form the guest has taken a host atom's site, and pushed that atom out. With vacancies in equilibrium, r²SCAN has at most about 10^-16 of the guests as interstitials at 400 °C. Its own record lists a doubt.", "r²SCAN": -14.4, "r²SCAN+rVV10": -14.7, "PBEsol": -14.1, "RPBE": -13.5}, {"member": "C", "note": "With vacancies in equilibrium, r²SCAN has at most about 10^-6 of the guests as interstitials at 400 °C. Its own record lists a doubt.", "r²SCAN": -14.5, "r²SCAN+rVV10": -14.5, "PBEsol": -14.5, "RPBE": -14.1}, {"member": "N", "note": "With vacancies in equilibrium, r²SCAN has at most about 10^-1 of the guests as interstitials at 400 °C. Its own record lists a doubt.", "r²SCAN": -11.2, "r²SCAN+rVV10": -11.3, "PBEsol": -11.3, "RPBE": -11.1}, {"member": "O", "note": "With vacancies in equilibrium, r²SCAN has at most about 10^-2 of the guests as interstitials at 400 °C. Its own record lists a doubt.", "r²SCAN": -12.1, "r²SCAN+rVV10": -12.1, "PBEsol": -10.9, "RPBE": -11.4}, {"member": "F", "note": "With vacancies in equilibrium, r²SCAN has at most about 10^-8 of the guests as interstitials at 400 °C.", "r²SCAN": -10.7, "r²SCAN+rVV10": -10.7, "PBEsol": -9.1, "RPBE": -9.6}, {"member": "P", "note": "In its lowest form the guest has taken a host atom's site, and pushed that atom out. In the lowest interstitial at least one of the host's atoms has left its own site, which may take a high barrier. The values assume that such an atom stays near, though it may go off altogether and leave the guest with a vacancy. By the quicker settings, the guest in the undisturbed crystal lies about 1.2 eV higher, and would have a higher solution energy, a stronger binding to vacancies and perhaps a lower barrier, by up to that much. With vacancies in equilibrium, r²SCAN has at most about 10^-22 of the guests as interstitials at 400 °C. Its own record lists a doubt.", "r²SCAN": -14.7, "r²SCAN+rVV10": -14.9, "PBEsol": -14.3, "RPBE": -13.7}, {"member": "S", "note": "In its lowest form the guest has taken a host atom's site, and pushed that atom out. With vacancies in equilibrium, r²SCAN has at most about 10^-21 of the guests as interstitials at 400 °C. Its own record lists a doubt.", "r²SCAN": -15.0, "r²SCAN+rVV10": -15.2, "PBEsol": -14.8, "RPBE": -14.1}, {"member": "Cl", "note": "With vacancies in equilibrium, r²SCAN has at most about 10^-20 of the guests as interstitials at 400 °C. Its own record lists a doubt.", "r²SCAN": -15.6, "r²SCAN+rVV10": -15.8, "PBEsol": -15.9, "RPBE": -15.3}, {"member": "Ar", "note": "With vacancies in equilibrium, r²SCAN has at most about 10^-21 of the guests as interstitials at 400 °C. Its own record lists a doubt.", "r²SCAN": -13.0, "r²SCAN+rVV10": -13.2, "PBEsol": -12.9, "RPBE": -12.3}, {"member": "Br", "note": "In its lowest form the guest has taken a host atom's site, and pushed that atom out. In the lowest interstitial at least one of the host's atoms has left its own site, which may take a high barrier. The values assume that such an atom stays near, though it may go off altogether and leave the guest with a vacancy. With vacancies in equilibrium, r²SCAN has at most about 10^-23 of the guests as interstitials at 400 °C. Its own record lists a doubt.", "r²SCAN": -16.3, "r²SCAN+rVV10": -16.5, "PBEsol": -16.3, "RPBE": -15.8}, {"member": "I", "note": "In its lowest form the guest has taken a host atom's site, and pushed that atom out. In the lowest interstitial at least one of the host's atoms has left its own site, which may take a high barrier. The values assume that such an atom stays near, though it may go off altogether and leave the guest with a vacancy. With vacancies in equilibrium, r²SCAN has at most about 10^-23 of the guests as interstitials at 400 °C. Its own record lists a doubt.", "r²SCAN": -20.0, "r²SCAN+rVV10": -20.2, "PBEsol": -20.1, "RPBE": -19.1}], "agreement": {"margin": 0.3, "all methods": {"on_each_member's_sign": {"agree": 13, "disagree": 0}, "on_each_pair's_order": {"agree": 68, "disagree": 2, "too_close_to_tell": 8}}, "r²SCAN+rVV10 against r²SCAN": {"on_each_member's_sign": {"agree": 13, "disagree": 0}, "on_each_pair's_order": {"agree": 71, "disagree": 0, "too_close_to_tell": 7}, "mean_difference": -0.123, "mean_absolute_difference_as_percent_of_the_mean_size": 0.9, "mean_absolute_difference_in_changes_between_members_as_percent_of_their_mean_size": 3.7}, "PBEsol against r²SCAN": {"on_each_member's_sign": {"agree": 13, "disagree": 0}, "on_each_pair's_order": {"agree": 69, "disagree": 1, "too_close_to_tell": 8}, "mean_difference": 0.254, "mean_absolute_difference_as_percent_of_the_mean_size": 3.2, "mean_absolute_difference_in_changes_between_members_as_percent_of_their_mean_size": 21.0}, "RPBE against r²SCAN": {"on_each_member's_sign": {"agree": 13, "disagree": 0}, "on_each_pair's_order": {"agree": 69, "disagree": 0, "too_close_to_tell": 9}, "mean_difference": 0.577, "mean_absolute_difference_as_percent_of_the_mean_size": 4.6, "mean_absolute_difference_in_changes_between_members_as_percent_of_their_mean_size": 14.6}}}]}